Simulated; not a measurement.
{"formula": "AgAlGeTe4", "space_group": "I-4", "property": "Seebeck coefficient against doping and temperature", "of": {"carriers": "electrons"}, "method": {"name": "Boltzmann equation at a constant relaxation time, on HSE06's bands with spin–orbit coupling, as our own script fitted them to its levels and r²SCAN's", "program": "The DFT code and BoltzTraP2 26.3.1", "known_error": "In our tests on 16 doped crystals with gaps under 1 eV in r²SCAN, it missed 66 measured coefficients by 20 μV/K in the median, and nine in ten by under 70."}, "notes": ["BoltzTraP2 interpolated the bands from 146 k-points that symmetry leaves distinct, and misses further points near the edges by about 2 meV.", "Each mass is that of one parabolic band with as many electrons and the same conductivity or Seebeck coefficient. Those are of the electrons alone, and count the undoped crystal's own among them.", "The values without an axis are for grains of all orientations side by side.", "While one sign of carrier conducts, the coefficient depends on how the relaxation time changes with energy, and not on its length. The second set of values has scattering in proportion to the density of states, which in doped crystals missed measurements by more, nearly always falling short, and sometimes had the wrong sign.", "Doping only moves the Fermi level in the static crystal's bands, which is crude at 10²¹ per cm³. Phonon drag and polarons are left out, and whether the crystal can be so doped or so heated isn't calculated.", "The remaining notes are on the crystal's structure and ground state.", "r²SCAN+rVV10 puts Cu's and Ag's filled d levels too high, so such a compound's gap is typically 0.6 to 1.1 eV too narrow, and can close.", "With spin–orbit coupling a gap in r²SCAN+rVV10 is usually too narrow, so it needn't be nearer the real one than the gap without."], "caution": "Some of these results are doubtful; see the notes after them.", "values": {"net_doping_per_cm3": [1e+18, 1e+19, 1e+20, 1e+21], "seebeck_coefficient_microvolt_per_K": {"300 K": [-378, -190, -59, null], "600 K": [-471, -276, -112, -60], "900 K": [-501, -336, -160, -80]}, "seebeck_coefficient_with_scattering_by_density_of_states_microvolt_per_K": {"300 K": [-325, -143, -26, null], "600 K": [-412, -219, -58, 38], "900 K": [-442, -268, -89, 33]}, "seebeck_coefficient_by_axis_microvolt_per_K": {"a": {"300 K": [-378, -190, -58, null], "600 K": [-470, -276, -111, -63], "900 K": [-493, -335, -159, -82]}, "c": {"300 K": [-378, -190, -59, null], "600 K": [-471, -277, -113, -58], "900 K": [-511, -337, -162, -77]}}, "conductivity_over_relaxation_time_1e18_per_ohm_m_s": {"300 K": [0.066, 0.65, 5.6, null], "600 K": [0.06, 0.59, 5.2, 26], "900 K": [0.055, 0.52, 4.6, 25]}, "conductivity_over_relaxation_time_by_axis_1e18_per_ohm_m_s": {"a": {"300 K": [0.057, 0.56, 4.7, null], "600 K": [0.051, 0.51, 4.4, 22], "900 K": [0.047, 0.44, 3.9, 21]}, "c": {"300 K": [0.086, 0.84, 7.2, null], "600 K": [0.078, 0.77, 6.7, 35], "900 K": [0.071, 0.68, 6.0, 33]}}, "undoped_seebeck_coefficient_microvolt_per_K": {"600 K": -45, "900 K": -52}, "undoped_seebeck_coefficient_with_scattering_by_density_of_states_microvolt_per_K": {"600 K": -12, "900 K": -151}, "undoped_seebeck_coefficient_by_axis_microvolt_per_K": {"a": {"600 K": 77, "900 K": 28}, "c": {"600 K": -272, "900 K": -189}}, "undoped_conductivity_over_relaxation_time_1e18_per_ohm_m_s": {"600 K": 0.00046, "900 K": 0.016}, "undoped_conductivity_over_relaxation_time_by_axis_1e18_per_ohm_m_s": {"a": {"600 K": 0.00045, "900 K": 0.015}, "c": {"600 K": 0.00048, "900 K": 0.017}}, "undoped_carriers_of_each_sign_per_cm3": {"600 K": 4000000000000000.0, "900 K": 1.7e+17}, "fermi_level_above_the_conduction_band_bottom_eV": {"300 K": [-0.05, 0.02, 0.17, null], "600 K": [-0.16, -0.03, 0.15, 0.5], "900 K": [-0.29, -0.11, 0.12, 0.47]}, "conductivity_mass_in_electron_masses": {"300 K": [0.42, 0.43, 0.51, null], "600 K": [0.47, 0.48, 0.54, 1.1], "900 K": [0.53, 0.54, 0.61, 1.1]}, "seebeck_mass_in_electron_masses": {"300 K": [0.41, 0.41, 0.43, null], "600 K": [0.42, 0.42, 0.44, 1.0], "900 K": [0.45, 0.45, 0.48, 0.92]}, "highest_power_factor_over_relaxation_time_1e10_W_per_m_K2_s": {"300 K": 2.5, "600 K": 9.6, "900 K": 16}, "doping_at_that_power_factor_per_cm3": {"300 K": 2e+19, "600 K": 1e+21, "900 K": 1e+21}, "seebeck_coefficient_at_that_power_factor_microvolt_per_K": {"300 K": -136, "600 K": -60, "900 K": -80}, "with_a_coefficient_of_at_least_100_microvolt_per_K": {"highest_power_factor_over_relaxation_time_1e10_W_per_m_K2_s": {"600 K": 6.7, "900 K": 13}, "doping_at_that_power_factor_per_cm3": {"600 K": 6e+19, "900 K": 3e+20}, "seebeck_coefficient_at_that_power_factor_microvolt_per_K": {"600 K": -141, "900 K": -101}}, "gap_of_these_bands_eV": 0.88}, "structure": {"cell": {"a": 6.124, "c": 11.541}, "sites": [["Ag", "2a", 0, 0, 0], ["Al", "2c", 0, 0.5, 0.25], ["Ge", "2b", 0, 0, 0.5], ["Te", "8g", 0.2221, 0.2534, 0.6381]], "relaxed_in": "r²SCAN+rVV10", "starting_structure": "a calculated one, made by putting other elements into a structure from the Materials Project or the Crystallography Open Database and relaxing it with the learned potential PET-OMat"}, "ground_state": {"method": "r²SCAN+rVV10", "program": "dft", "energy_above_hull_meV_per_atom": 0, "magnetic_order": "none"}, "notes_on_the_results": {"notes": ["The bands are r²SCAN's, corrected by a fit to HSE06's own levels at 46 k-points. Near the edges the fit misses a point that is left out of it by about 3 meV, on average.", "The bands have a gap of 0.88 eV, against a gap of 0.49 eV in r²SCAN with spin–orbit coupling. HSE06 was made self-consistent on a thin k-mesh, which can widen a narrow gap by about 0.05 eV.", "Within 0.3 eV of their bottom, the conduction bands have minima at the zone-boundary point k = (0, 0, 1) (one valley). Here k is in the reciprocal axes of the conventional cell. Valleys with a barrier of under 15 meV between them count as one.", "The undoped crystal's own electrons and holes change the coefficient by 10 μV/K or more up to 10¹⁸ per cm³ at 900 K, and the second set's often at heavier doping and lower temperature too. Those values hang on the gap, and on giving electrons and holes the same relaxation time.", "The undoped values hang on the gap, and the coefficient above all on the assumption that electrons and holes have the same relaxation time. At 600 K they hold only for a perfect crystal, since a real one's defects can outnumber so few carriers. At 300 K the gap is too wide for the sums to give them.", "A null Seebeck coefficient at one doping is where the Fermi level would lie over 0.5 eV beyond the gap, which wasn't calculated.", "The highest power factor is sought among the dopings of 10¹⁷ to 10²¹ per cm³ that give the coefficient the carriers' own sign, and leave the Fermi level within 0.5 eV of the gap. At 600 and 900 K it is still rising at one of those limits. At 600 and 900 K its coefficient is under 100 μV/K in size, so the carriers' own conduction of heat would leave a poor thermoelectric."]}, "run_times": {"this_property": ["r²SCAN single point, 2 runs (7 atoms): 6 s (4×4×4 k-mesh) and 19 s (200 k-points) on 4 vCPUs (Intel Xeon).", "r²SCAN single point with band energies, 2 runs (7 atoms, 5×5×5 k-mesh): 12 s (bands at 6 k-points) and 19 s (bands at 97 k-points) on 4 vCPUs.", "r²SCAN+SOC single point with band energies, 6 runs (7 atoms, 5×5×5 k-mesh): from 7 s (bands at 3 k-points) to 27 s (bands at 101 k-points) on 16 vCPUs (AMD EPYC), summing to 94 s.", "Gaussian-process model of a hybrid's correction to the bands, 3 runs: 1 to 2 s each on 4 vCPUs (AMD EPYC), summing to 4 s.", "HSE06+SOC single point with band energies, 2 runs (7 atoms, 16 k-points, light settings): 85 s (bands at 23 k-points) and 2.3 min (bands at 18 k-points) on 16 vCPUs.", "BoltzTraP2, band interpolation and Boltzmann transport (7 atoms, 8 bands, 146 irreducible k-points): 11 s on 4 vCPUs (AMD EPYC).", "BoltzTraP2, band interpolation and search for valleys (7 atoms, 8 bands, 146 irreducible k-points): 8 s on 4 vCPUs (AMD EPYC).", "Together these used 90 vCPU-minutes."]}}